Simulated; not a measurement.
{"material": "amorphous SiO₂/largely crystalline HfO₂ with an oxide layer of 50% Ac and 50% P", "family": "dipole layers between amorphous silica and largely crystalline hafnia", "design": {"dopant": "P", "codopant": "Ac", "share": 50}, "added_cations_1e14_per_cm2": {"Ac": 3.63, "P": 3.63}, "method": "Learned potentials made this structure. NEP89 quenched the two films, and PET-MAD relaxed them, and then, with every mass set to 25 u, melted the middle of the stack at 5000 K, held it at 3200 K for 4.5 ps, cooled it to 1400 K in 9 ps and then to 100 K, and relaxed it. r²SCAN at 500 eV (PAW, Γ point, dipole correction) then relaxed it for up to 12 steps, towards 0.12 eV/Å. Atoms tagged 0 stayed where the potentials put them, and those tagged 2 moved as one body. The undoped stacks' and crystalline oxides' values were calculated beforehand in the DFT code, with the same PAW files. A threshold shift is the vacuum step of a blank, which is the same stack with a layer of HfO₂, less this stack's. In trials with P alone, no chain of bonds joined the silica to the hafnia in 3 of 16 cells. The shift of such a cell is that of two separate faces with the oxide between them, and not of a bonded gate stack.", "check_against_measurements": "This method missed its check: for six elements, differences between mean shifts were 0.32 V off, where 0.25 was allowed and predicting no change gives 0.44. That supports a large change's direction, and not its size. The other quantities are unchecked. No measured shift was compared for Ac. No measured shift was compared for P.", "limits": "There is no silicon channel, gate metal or fixed charge, and the layer was put at the interface by hand. The potentials have no explicit long-range electrostatics. PET-MAD's energies favour large dipoles more than r²SCAN's do, so it probably exaggerates differences between layers. The slab's free faces can set its gap. The melt's height is fixed by an assumed volume for each oxide, which the added thickness mostly repeats.", "note": "This is one small glass. Its step scatters from glass to glass by 0.6 to 1.2 V, depending on the layer, so only the mean of many is a prediction. A state's shares are as the DFT code divides it among the atoms, and another division would give other shares.", "zero_of_the_shifts": "The blank only adds HfO₂ to HfO₂, which should shift nothing, yet its vacuum step lies 0.26 ± 0.05 V from that of the stack with no layer, for an unknown cause. So the zero of these shifts is unsure by about that much, and those from the blank were mostly more negative than the measured ones.", "threshold_shift_of_all_cells_V": {"mean": -0.328, "standard_error": 0.091, "cells": 127, "mean_from_the_stack_with_no_layer": -0.067}, "r2SCAN": {"vacuum_step_hafnia_less_silica_eV": -2.553, "slab_gap_eV": 3.286, "highest_filled_state_shares": {"O": 0.94, "Si": 0.02, "Hf": 0.0, "Ac": 0.04, "P": 0.0}, "lowest_empty_state_shares": {"O": 0.4, "Si": 0.0, "Hf": 0.6, "Ac": 0.0, "P": 0.0}, "threshold_shift_V": 0.893, "largest_force_left_eV_per_angstrom": 0.056, "dopants": {"Ac": {"effective_coordination_number": 5.31, "oxygen_bond_angstrom": 2.514, "share_of_its_oxygens_on_Si": 0.29, "share_of_its_oxygens_on_Hf": 0.29}, "P": {"effective_coordination_number": 3.92, "oxygen_bond_angstrom": 1.54, "share_of_its_oxygens_on_Si": 0.0, "share_of_its_oxygens_on_Hf": 0.44}}, "Si_O_Si_bridges": 46, "oxygens_on_one_Si": 4, "O_O_bonds": 0}, "structure_from_the_learned_potentials": {"cell_angstrom": [10.5, 10.5, 30.0], "elements": "O O O O O O Si O O O O Si O Si O O O O O O Si Si O O O Si O O Si Si O O Si O O O Si Si O O O Si O Si O Si O O O O O Si Si Si O O Si Si O Si O Si O Si O O O Si O O O Si O Hf Hf O O Hf O Hf Hf O O Hf O O Hf O O O O O Hf Hf Hf O O O O O O Hf O Hf O O O Hf O Hf O Hf Hf Hf O O Hf O O O O O O Hf O O O O O O O O Hf O O O Hf Hf O O Hf Hf O O O O O Ac O O O O O P O P O Ac P O Ac O Ac O P O O O", "tags": "011100101001001010101011100101000010110010110100011001110010010011011101122211221122222221111111222122221222111221111121211112221121122121222111111111111111111111111111", "positions_angstrom": [[5.513, 0.102, 5.43], [9.787, 0.679, 9.799], [10.072, 6.456, 12.074], [6.186, 7.291, 10.399], [1.048, 9.253, 6.193], [4.401, 6.578, 8.318], [4.302, 3.032, 9.452], [0.268, 1.223, 5.389], [5.963, 1.555, 12.252], [9.171, 1.807, 7.375], [7.974, 6.078, 5.261], [2.742, 1.144, 10.982], [6.774, 4.021, 6.239], [9.333, 6.546, 8.002], [8.142, 0.426, 11.851], [2.059, 8.61, 8.507], [9.421, 8.843, 11.071], [5.366, 3.629, 8.321], [9.651, 6.473, 9.574], [2.837, 3.448, 8.88], [5.087, 7.7, 9.275], [8.251, 4.642, 6.039], [4.7, 3.549, 10.95], [9.829, 8.601, 13.643], [4.713, 3.573, 13.529], [6.03, 10.327, 8.444], [4.247, 4.987, 6.276], [6.413, 0.232, 9.934], [10.263, 1.562, 8.527], [2.377, 8.675, 10.067], [8.074, 7.434, 7.448], [4.642, 2.486, 6.022], [9.298, 1.867, 5.755], [9.106, 3.44, 5.317], [0.123, 0.297, 12.393], [2.879, 0.58, 5.929], [6.593, 0.27, 11.538], [0.362, 6.331, 10.664], [4.71, 0.629, 7.903], [7.489, 8.835, 5.334], [0.128, 0.102, 15.099], [4.408, 0.924, 6.313], [1.465, 7.523, 10.718], [0.426, 9.856, 13.722], [7.22, 0.104, 7.39], [4.706, 2.587, 12.314], [5.75, 8.758, 8.207], [9.016, 5.047, 7.428], [2.831, 7.26, 6.373], [1.942, 9.375, 13.613], [2.179, 10.153, 10.714], [1.318, 0.357, 6.309], [1.547, 7.996, 7.1], [1.47, 3.503, 9.792], [1.63, 2.32, 10.9], [1.177, 4.945, 10.462], [7.268, 7.373, 6.014], [4.265, 6.544, 6.696], [5.936, 9.385, 12.164], [5.257, 3.793, 6.708], [1.049, 0.831, 7.846], [6.169, 7.692, 11.999], [5.643, 7.14, 6.054], [7.098, 10.354, 5.778], [3.934, 1.478, 9.925], [3.955, 8.381, 10.223], [0.276, 7.023, 7.382], [9.556, 10.466, 11.234], [7.676, 7.433, 12.559], [0.177, 3.072, 8.947], [8.124, 0.929, 5.117], [9.232, 7.825, 12.357], [4.254, 4.594, 19.171], [0.441, 1.939, 24.453], [0.442, 7.194, 24.451], [5.694, 3.092, 24.874], [10.483, 2.521, 19.388], [5.938, 3.46, 19.285], [9.195, 8.343, 24.875], [9.192, 9.779, 23.347], [0.636, 1.034, 20.687], [9.259, 10.38, 21.232], [2.186, 8.341, 24.877], [7.441, 7.195, 24.456], [7.441, 0.69, 22.866], [3.941, 0.689, 22.864], [2.192, 4.528, 23.354], [5.692, 8.343, 24.883], [9.192, 5.901, 24.824], [5.756, 4.689, 21.215], [7.824, 2.676, 20.3], [2.119, 5.156, 21.028], [5.458, 8.599, 19.558], [2.176, 9.027, 19.1], [9.23, 8.869, 19.746], [7.425, 7.898, 19.547], [7.445, 3.416, 23.059], [3.941, 5.941, 22.869], [0.444, 5.932, 22.871], [10.328, 5.539, 18.849], [0.443, 3.406, 23.062], [3.941, 7.192, 24.455], [5.688, 0.652, 24.821], [2.19, 9.776, 23.346], [2.37, 2.101, 20.519], [0.441, 8.656, 23.053], [2.194, 5.899, 24.825], [5.693, 4.532, 23.35], [5.593, 7.205, 21.037], [7.331, 0.842, 20.757], [7.582, 2.855, 17.85], [5.691, 9.78, 23.352], [9.195, 4.53, 23.353], [7.4, 6.274, 20.806], [7.314, 5.101, 19.151], [9.218, 4.789, 21.125], [3.875, 0.831, 20.764], [5.722, 9.979, 21.158], [2.189, 3.088, 24.882], [0.471, 10.314, 19.11], [3.942, 3.414, 23.065], [4.985, 2.217, 17.904], [9.159, 7.37, 21.176], [4.055, 5.867, 20.722], [9.11, 4.429, 16.948], [9.19, 0.649, 24.819], [3.942, 8.663, 23.066], [0.441, 0.682, 22.868], [2.104, 8.407, 17.174], [2.157, 10.063, 21.153], [7.44, 5.942, 22.871], [0.808, 7.886, 19.99], [9.511, 6.555, 17.139], [9.192, 3.091, 24.879], [5.69, 5.901, 24.824], [8.511, 2.37, 15.606], [7.442, 1.946, 24.449], [0.3, 6.166, 20.807], [7.441, 8.663, 23.065], [2.19, 0.647, 24.818], [3.94, 1.942, 24.45], [9.014, 3.866, 19.199], [5.693, 8.219, 17.585], [3.593, 7.556, 19.623], [5.038, 7.003, 12.87], [2.532, 5.905, 17.224], [6.8, 4.286, 15.863], [4.078, 9.514, 14.206], [3.605, 3.403, 16.245], [3.969, 10.075, 19.194], [4.322, 0.924, 15.77], [7.382, 9.536, 16.21], [5.491, 1.971, 20.574], [3.902, 1.973, 16.78], [9.625, 8.36, 17.845], [2.078, 7.071, 16.365], [7.857, 10.393, 19.119], [4.835, 5.41, 14.839], [6.661, 8.214, 16.374], [5.772, 7.905, 15.178], [9.272, 0.344, 16.845], [7.676, 7.026, 16.483], [2.117, 3.786, 18.39], [3.486, 1.406, 12.425], [7.928, 3.48, 16.426], [0.586, 6.791, 15.964], [2.974, 7.204, 15.146], [2.594, 1.57, 17.523]]}, "structure_after_r2SCAN": {"cell_angstrom": [10.5, 10.5, 30.0], "elements": "O O O O O O Si O O O O Si O Si O O O O O O Si Si O O O Si O O Si Si O O Si O O O Si Si O O O Si O Si O Si O O O O O Si Si Si O O Si Si O Si O Si O Si O O O Si O O O Si O Hf Hf O O Hf O Hf Hf O O Hf O O Hf O O O O O Hf Hf Hf O O O O O O Hf O Hf O O O Hf O Hf O Hf Hf Hf O O Hf O O O O O O Hf O O O O O O O O Hf O O O Hf Hf O O Hf Hf O O O O O Ac O O O O O P O P O Ac P O Ac O Ac O P O O O", "tags": "011100101001001010101011100101000010110010110100011001110010010011011101122211221122222221111111222122221222111221111121211112221121122121222111111111111111111111111111", "positions_angstrom": [[5.513, 0.102, 5.43], [9.804, 0.683, 9.798], [10.068, 6.468, 12.066], [6.195, 7.34, 10.427], [1.048, 9.253, 6.193], [4.401, 6.578, 8.318], [4.305, 3.06, 9.458], [0.268, 1.223, 5.389], [6.009, 1.658, 12.206], [9.171, 1.807, 7.375], [7.974, 6.078, 5.261], [2.782, 1.174, 11.005], [6.774, 4.021, 6.239], [9.333, 6.546, 8.002], [8.188, 0.513, 11.855], [2.059, 8.61, 8.507], [9.438, 8.887, 11.083], [5.366, 3.629, 8.321], [9.652, 6.487, 9.573], [2.837, 3.448, 8.88], [5.092, 7.703, 9.284], [8.251, 4.642, 6.039], [4.686, 3.622, 10.94], [9.974, 8.606, 13.628], [4.794, 3.659, 13.534], [6.03, 10.327, 8.444], [4.247, 4.987, 6.276], [6.456, 0.278, 9.91], [10.263, 1.562, 8.527], [2.381, 8.697, 10.068], [8.074, 7.434, 7.448], [4.642, 2.486, 6.022], [9.298, 1.867, 5.755], [9.106, 3.44, 5.317], [0.173, 0.326, 12.393], [2.879, 0.58, 5.929], [6.644, 0.368, 11.508], [0.366, 6.348, 10.662], [4.71, 0.629, 7.903], [7.489, 8.835, 5.334], [0.14, 0.163, 15.094], [4.408, 0.924, 6.313], [1.459, 7.553, 10.727], [0.515, 9.91, 13.736], [7.22, 0.104, 7.39], [4.745, 2.682, 12.313], [5.75, 8.758, 8.207], [9.016, 5.047, 7.428], [2.831, 7.26, 6.373], [2.062, 9.533, 13.662], [2.22, 10.185, 10.708], [1.318, 0.357, 6.309], [1.547, 7.996, 7.1], [1.474, 3.51, 9.796], [1.66, 2.34, 10.911], [1.18, 4.961, 10.45], [7.268, 7.373, 6.014], [4.265, 6.544, 6.696], [5.992, 9.494, 12.145], [5.257, 3.793, 6.708], [1.049, 0.831, 7.846], [6.216, 7.81, 12.015], [5.643, 7.14, 6.054], [7.098, 10.354, 5.778], [3.969, 1.508, 9.94], [3.953, 8.384, 10.215], [0.276, 7.023, 7.382], [9.592, 10.505, 11.25], [7.718, 7.535, 12.585], [0.183, 3.068, 8.954], [8.124, 0.929, 5.117], [9.288, 7.868, 12.37], [4.557, 5.06, 19.31], [0.745, 2.43, 24.584], [0.746, 7.685, 24.582], [5.998, 3.583, 25.006], [10.765, 2.962, 19.565], [6.198, 3.885, 19.423], [9.499, 8.834, 25.007], [9.496, 10.27, 23.479], [0.934, 1.463, 20.798], [9.558, 10.826, 21.372], [2.49, 8.832, 25.009], [7.745, 7.686, 24.588], [7.745, 1.181, 22.998], [4.245, 1.18, 22.996], [2.496, 5.019, 23.486], [5.996, 8.834, 25.015], [9.496, 6.392, 24.956], [6.051, 5.146, 21.369], [8.1, 3.118, 20.447], [2.424, 5.6, 21.211], [5.756, 9.023, 19.67], [2.473, 9.459, 19.168], [9.557, 9.302, 19.876], [7.734, 8.356, 19.722], [7.749, 3.907, 23.191], [4.246, 6.432, 23.001], [0.749, 6.423, 23.003], [10.6, 5.96, 18.978], [0.747, 3.898, 23.194], [4.245, 7.683, 24.587], [5.993, 1.143, 24.953], [2.494, 10.268, 23.477], [2.682, 2.516, 20.612], [0.746, 9.147, 23.184], [2.498, 6.39, 24.957], [5.997, 5.023, 23.482], [5.892, 7.643, 21.152], [7.629, 1.281, 20.877], [7.812, 3.26, 17.995], [5.995, 10.271, 23.483], [9.499, 5.021, 23.485], [7.706, 6.717, 20.932], [7.594, 5.531, 19.3], [9.512, 5.232, 21.266], [4.184, 1.252, 20.868], [6.021, 10.425, 21.297], [2.494, 3.58, 25.014], [0.761, 10.728, 19.256], [4.246, 3.906, 23.196], [5.117, 2.601, 18.148], [9.49, 7.801, 21.299], [4.341, 6.322, 20.842], [9.33, 4.841, 17.103], [9.494, 1.14, 24.951], [4.246, 9.154, 23.198], [0.745, 1.173, 22.999], [2.401, 8.742, 17.297], [2.472, 10.511, 21.303], [7.744, 6.433, 23.003], [1.136, 8.31, 20.112], [9.776, 6.954, 17.261], [9.496, 3.582, 25.011], [5.994, 6.392, 24.955], [8.718, 2.833, 15.711], [7.746, 2.437, 24.58], [0.609, 6.589, 20.908], [7.745, 9.154, 23.196], [2.494, 1.138, 24.95], [4.245, 2.433, 24.582], [9.283, 4.284, 19.32], [5.986, 8.536, 17.744], [3.871, 8.005, 19.77], [5.088, 7.196, 12.939], [2.755, 6.231, 17.334], [6.973, 4.699, 16.065], [4.232, 9.72, 14.265], [3.831, 3.635, 16.346], [4.276, 10.492, 19.313], [4.654, 1.17, 15.987], [7.512, 9.831, 16.216], [5.788, 2.417, 20.745], [4.136, 2.225, 16.931], [9.889, 8.75, 17.99], [2.332, 7.408, 16.481], [8.149, 10.829, 19.249], [4.943, 5.57, 14.836], [6.862, 8.485, 16.457], [5.937, 8.07, 15.334], [9.359, 0.706, 16.844], [7.953, 7.378, 16.607], [2.438, 4.098, 18.494], [3.533, 1.486, 12.44], [8.134, 3.91, 16.569], [0.833, 7.186, 16.081], [3.209, 7.515, 15.257], [2.814, 1.804, 17.636]]}, "run_times": ["melt and quench of 2 cells with the learned potential PET-MAD, 64 runs (168 atoms): 2,144 to 7,727 s each on 4 vCPUs (AMD EPYC, Intel Xeon).", "r²SCAN relaxation, 127 runs (168 atoms): 392 to 2,006 s each on 16 vCPUs (AMD EPYC, Intel Xeon).", "HSE06 single point, 4 runs (168 atoms): 931 to 1,715 s each on 16 vCPUs (AMD EPYC, Intel Xeon)."]}